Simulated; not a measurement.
{"formula": "CuAuGa2Te4", "space_group": "I-4", "property": "infrared spectrum", "method": {"name": "r²SCAN+rVV10, from the harmonic vibrations at Γ and the Born charges, with the response to a field in r²SCAN", "program": "dft", "known_error": "In our tests of r²SCAN on 200 measured infrared and Raman lines of 41 crystals, half of the frequencies were within 1.6% and nine in ten within 7%, soft ones worst, but no intensity was compared with a measurement."}, "notes": ["By symmetry, the optical modes are 3A, seen in Raman spectra alone; and 6B + 6E, seen in both Raman and infrared spectra.", "Only a few kinds of bond are examined in naming a mode's motion, so it may also stretch others.", "The lines are at their harmonic, transverse frequencies. Stability away from Γ wasn't calculated. Intensities are areas, averaged over directions and for a mole of the formula as it's written. A relative one has the largest as 100, and is null where symmetry forbids the line. Brackets give the direction of the field that is absorbed. Only the main shares of the kinetic energy are given.", "The remaining notes are on the crystal's structure and ground state.", "The ground state's two gaps alone don't show whether spin–orbit coupling has inverted the bands.", "r²SCAN+rVV10 puts Cu's and Ag's filled d levels too high, so such a compound's gap is typically 0.6 to 1.1 eV too narrow, and can close.", "With spin–orbit coupling a gap in r²SCAN+rVV10 is usually too narrow, unless the bands are inverted, so it needn't be nearer the real one than the gap without."], "caution": "Some of these results are doubtful; see the notes after them.", "structure": {"cell": {"a": 6.107, "c": 12.09}, "sites": [["Cu", "2a", 0, 0, 0], ["Au", "2c", 0, 0.5, 0.25], ["Ga", "2b", 0, 0, 0.5], ["Ga", "2d", 0, 0.5, 0.75], ["Te", "8g", 0.2388, 0.2494, 0.8797]], "relaxed_in": "r²SCAN+rVV10", "starting_structure": "a calculated one from the Open Quantum Materials Database"}, "values": {"infrared_active_lines": 12, "strongest_line_cm-1": 204, "its_intensity_km_per_mol": 417, "total_intensity_km_per_mol": 982, "highest_polar_longitudinal_frequency_cm-1": 218, "lines": [{"frequency_cm-1": 34, "symmetry": "E (⊥ c)", "relative_intensity": 1, "raman_active": true, "kinetic_energy": "Au 47%, Te 35%"}, {"frequency_cm-1": 47, "symmetry": "B (∥ c)", "relative_intensity": 0, "raman_active": true, "kinetic_energy": "Au 56%, Te 27%, Ga 17%"}, {"frequency_cm-1": 70, "symmetry": "E (⊥ c)", "relative_intensity": 0, "raman_active": true, "kinetic_energy": "Te 55%, Ga 32%"}, {"frequency_cm-1": 74, "symmetry": "B (∥ c)", "relative_intensity": 0, "raman_active": true, "kinetic_energy": "Te 47%, Cu 31%, Ga 21%"}, {"frequency_cm-1": 119, "symmetry": "E (⊥ c)", "relative_intensity": 5, "raman_active": true, "kinetic_energy": "Te 47%, Au 26%, Cu 18%"}, {"frequency_cm-1": 131, "symmetry": "B (∥ c)", "relative_intensity": 8, "raman_active": true, "kinetic_energy": "Te 60%, Au 21%, Ga 16%"}, {"frequency_cm-1": 134, "symmetry": "A", "relative_intensity": null, "raman_active": true, "kinetic_energy": "Te 100%"}, {"frequency_cm-1": 140, "symmetry": "A", "relative_intensity": null, "raman_active": true, "kinetic_energy": "Te 100%"}, {"frequency_cm-1": 149, "symmetry": "A", "relative_intensity": null, "raman_active": true, "kinetic_energy": "Te 100%"}, {"frequency_cm-1": 164, "symmetry": "E (⊥ c)", "relative_intensity": 12, "raman_active": true, "kinetic_energy": "Cu 54%, Te 40%", "motion": "stretches Cu–Te"}, {"frequency_cm-1": 166, "symmetry": "B (∥ c)", "relative_intensity": 10, "raman_active": true, "kinetic_energy": "Cu 58%, Te 37%", "motion": "stretches Cu–Te"}, {"frequency_cm-1": 194, "symmetry": "B (∥ c)", "relative_intensity": 47, "raman_active": true, "kinetic_energy": "Ga 61%, Te 39%", "motion": "stretches Ga–Te"}, {"frequency_cm-1": 197, "symmetry": "E (⊥ c)", "relative_intensity": 32, "raman_active": true, "kinetic_energy": "Ga 61%, Te 39%", "motion": "stretches Ga–Te"}, {"frequency_cm-1": 204, "symmetry": "E (⊥ c)", "relative_intensity": 100, "raman_active": true, "kinetic_energy": "Ga 72%, Te 27%", "motion": "stretches Ga–Te"}, {"frequency_cm-1": 213, "symmetry": "B (∥ c)", "relative_intensity": 20, "raman_active": true, "kinetic_energy": "Ga 67%, Te 33%", "motion": "stretches Ga–Te"}]}, "ground_state": {"method": "r²SCAN+rVV10", "program": "dft", "energy_above_hull_meV_per_atom": 22, "magnetic_order": "none"}, "notes_on_the_results": {"notes": ["The Born charges, as means over directions and each element's atoms, are 0.85 for Cu, 1.40 for Au, 2.59 for Ga and −1.86 for Te. A line's dipole needn't follow from the mean Born charges, since their principal values run from −2.69 to −1.32 for Te.", "Spin–orbit coupling may invert the bands, and these values, which leave it out, could then be far off."]}, "run_times": {"this_property": ["r²SCAN+rVV10 finite-difference Γ-point phonons with their ground state (8 atoms, 200 k-points): 1.8 min on 16 vCPUs (AMD EPYC).", "r²SCAN DFPT permittivity and Born charges with their ground state (8 atoms, 200 k-points, further k-points of its own for the field's response): 1.8 min on 16 vCPUs (AMD EPYC).", "Together these used 59 vCPU-minutes."]}}